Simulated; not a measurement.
{"formula": "CaY2Se2S2", "space_group": "P2/m", "property": "surface energy and band edges", "of": {"face": "(0 0 1)", "termination": "half a plane of Ca, with Se at 1.64 Å beneath it as cut"}, "method": {"name": "r²SCAN+rVV10 on a slab, with HSE06 for the band edges that are marked so", "program": "dft", "known_error": "In our tests on ten faces, ionisation energies were on average 0.4 eV off in HSE06 and 0.8 in r²SCAN, and up to 1.1 and 1.7 too low (MgO), and seven faces' affinities 0.3 and 0.4 eV off on average, and up to 0.9 and 1.2; the surface energy is untested."}, "notes": ["The cut leaves half of one plane on each side, and a face that ends in a whole plane can have very different values.", "The cut breaks 7.2 Ca–Se (2.97 Å) and 3.6 Ca–S (2.80 Å) bonds per nm², for the two new faces together.", "The slab is bare and stoichiometric. A learned potential (PET-OMat) chose its cut and starting positions, from which r²SCAN+rVV10 relaxed it, with its middle held. A reconstruction may have been missed.", "The remaining notes are on the crystal's structure and ground state.", "The gap in r²SCAN+rVV10 is typically 20 to 30% too narrow, by our tests."], "values": {"surface_energy_J_per_m2": 0.68, "ionisation_energy_eV": 3.68, "electron_affinity_eV": 1.87, "ionisation_energy_hse06_eV": 3.99, "electron_affinity_hse06_eV": 1.64, "gap_at_face_eV": 1.81, "tensile_surface_stress_averaged_over_directions_N_per_m": -0.4, "outer_atoms_move_out_from_slab_middle_A": {"Ca": -0.39}}, "structure": {"cell": {"a": 6.849, "b": 4.07, "c": 6.934, "beta": 105.11}, "sites": [["Ca", "1a", 0, 0, 0], ["Y", "1f", 0, 0.5, 0.5], ["Y", "1g", 0.5, 0, 0.5], ["Se", "2n", 0.2691, 0.5, 0.2457], ["S", "2m", 0.2228, 0, 0.7148]], "relaxed_in": "r²SCAN+rVV10", "starting_structure": "a calculated one, made by putting other elements into a structure from the Materials Project or the Crystallography Open Database and relaxing it with the learned potential PET-OMat", "slab": {"atoms": 42, "thickness_A": 20.1, "surface_cell": {"a": 6.85, "b": 8.14, "gamma": 90.0}}}, "ground_state": {"method": "r²SCAN+rVV10", "program": "dft", "energy_above_hull_meV_per_atom": 38, "magnetic_order": "none"}, "run_times": {"this_property": ["The learned potential PET-OMat, first guess at the structure, which DFT may not use (7 atoms): 7 s on 4 vCPUs (Intel Xeon).", "The learned potential PET-OMat, screening and relaxations of candidate slabs, 3 runs (at most 128 atoms): from 38 s (1 face) to 5.2 min (14 faces) on 16 vCPUs, summing to 6.5 min.", "r²SCAN+rVV10 relaxation in a fixed cell (28 atoms, 6 k-points, cell with vacuum, 4 steps): 50 s on 4 vCPUs (Intel Xeon 6975P-C).", "r²SCAN+rVV10 relaxation in a fixed cell, 5 runs (cell with vacuum): from 13 s (42 atoms, 4 k-points, 5 steps) to 51 s (56 atoms, 4 k-points, 5 steps) on 16 vCPUs, summing to 3.1 min.", "r²SCAN+rVV10 single point, 5 runs: from 8 s (14 atoms, 36 k-points) to 36 s (7 atoms, 81 k-points) on 4 vCPUs, summing to 2.1 min.", "r²SCAN+rVV10 single point, 7 runs (cell with vacuum): from 9 s (42 atoms, 9 k-points) to 51 s (56 atoms, 10 k-points) on 16 vCPUs, summing to 2.9 min.", "r²SCAN+rVV10 single point with band energies, 3 runs (cell with vacuum): from 25 s (42 atoms, 9 k-points, bands at 16 k-points) to 63 s (42 atoms, 9 k-points, bands at 20 k-points) on 16 vCPUs, summing to 2.2 min.", "r²SCAN+rVV10 single point with band energies, 2 runs (7 atoms, bands at 1 k-point): 8 s (45 k-points) and 11 s (54 k-points) on 4 vCPUs (Intel Xeon).", "HSE06 single point with band energies (7 atoms, 54 k-points, bands at 3 k-points): 14 s on 16 vCPUs (Intel Xeon).", "HSE06 single point, 3 runs (cell with vacuum): from 54 s (28 atoms, 4 k-points) to 89 s (42 atoms, 3 k-points) on 16 vCPUs (Intel Xeon), summing to 3.9 min.", "Together these used 5.2 vCPU-hours.", "These runs were for 3 cuts of its faces together."]}}